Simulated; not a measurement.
{"formula": "MnCoB2", "space_group": "Pmn2_1", "property": "orbital make-up of the electronic states", "method": {"name": "r²SCAN, with Löwdin's projections of the states", "program": "our DFT code", "known_error": "In our tests on 61 crystals, our DFT code and VASP agreed within 0.05 eV on a centre and 1 point on a share nine times in ten, but another choice of orbitals often changes a share by 10 to 60% of itself, and typically moves a centre by 0.1 eV, or by 0.3 for an early metal's d and 0.7 for a metal's p."}, "notes": ["Our DFT code projects the states on free atoms' orbitals, made orthogonal by Löwdin's method, and our own script averages over energy, so counts and shares are approximate.", "A shell's centre is the mean energy of the middle 80% of its filled states, over all its element's atoms, and its marks are the means around their 10% and 90% points. Its count includes its share of the bonds, so a formally empty shell has one too.", "Energies are from the Fermi level, and states are counted down to −12 eV, or −17 for B 2p. A shell may have gaps between its marks, so its centre is a mean and needn't be a level. Weight in a distant band can pull a mark far out, and the centre too.", "Densities of states are of both spins, and are converged to about 5%, except beside narrow peaks and in dips. Those at the Fermi level are averaged over about 0.1 eV, so beside a steep edge they take in its tail.", "The rest of the states lies in shells that aren't named, such as most elements' outer s, or in no orbital, as between the atoms. Most metals' empty p shells aren't projected on, so their neighbours' counts and shares take in part of that weight.", "The remaining notes are on the crystal's structure and ground state.", "r²SCAN puts the magnetic metals Cr, Fe and Co too low in energy beside many of their compounds, so one that has been made can seem unstable, most of all where that element is among its competing phases.", "r²SCAN can give a metal moments that are too large, or that the real one lacks, and can choose the wrong order."], "caution": "The crystal's structure or ground state is in some doubt; see the notes after the results.", "values": {"filled_shells": {"Mn 3d": {"electrons_per_atom": 5.8, "centre_eV": -2.75, "lower_mark_eV": -5.8, "upper_mark_eV": -0.7}, "Co 3d": {"electrons_per_atom": 7.8, "centre_eV": -2.46, "lower_mark_eV": -5.3, "upper_mark_eV": -0.6}, "B 2p": {"electrons_per_atom": 2.7, "centre_eV": -5.55, "lower_mark_eV": -10.0, "upper_mark_eV": -2.3}}, "states_at_the_fermi_level_per_eV_per_atom": 0.27, "mean_states_per_eV_per_atom_in_ranges_from_the_fermi_level": {"−1.5 to 0 eV": 0.79, "−0.3 to 0 eV": 0.51, "0 to 0.3 eV": 0.34, "0 to 1.5 eV": 0.45}, "shares_at_the_fermi_level_percent": {"Co 3d": 52, "Mn 3d": 34, "B 2p": 12, "the rest": 2}, "states_at_the_fermi_level_per_eV_per_atom_of_its_element": {"Mn 3d": 0.37, "Co 3d": 0.58, "B 2p": 0.064}}, "structure": {"cell": {"a": 2.995, "b": 5.328, "c": 4.017}, "sites": [["Mn", "2a", 0, 0.0701, 0], ["Co", "2a", 0, 0.5767, 0.2573], ["B", "2a", 0, 0.2268, 0.4986], ["B", "2a", 0, 0.705, 0.7625]], "relaxed_in": "r²SCAN", "starting_structure": "a calculated one from the Open Quantum Materials Database"}, "ground_state": {"method": "r²SCAN", "program": "our DFT code", "energy_above_hull_meV_per_atom": 43, "magnetic_order": "antiferromagnetic", "kind_of_order_is_decided_in_this_method": false}, "notes_on_the_results": {"notes": ["Within 1.5 eV of the Fermi level the density of states, per eV and atom and averaged over about 0.1 eV, is highest (1.26) at −1.30 eV. It stays above half of that from −1.78 to −0.48 eV. Within 1.5 eV of the Fermi level it is lowest (0.26) at +0.05 eV.", "The remaining notes are on the crystal's structure and ground state.", "The magnetic order is undecided, since the lowest states are too close to rank with confidence."]}, "run_times": {"this_property": ["Our DFT code, r²SCAN single point with density of states (16 atoms, 432 k-points, 2,464-point k-mesh for the density of states, spin-polarised): 72 s on 16 vCPUs (AMD EPYC)."]}}